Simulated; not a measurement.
{"formula": "In4Se3", "space_group": "Pnnm", "property": "point defect", "of": {"defect": "F on Se's site", "site": ["Se", "4g", 0.3432, 0.4241, 0]}, "method": {"name": "r²SCAN+rVV10 supercell at one k-point, searched from several starting structures in PBEsol, corrected for its size, and set against HSE06's band edges", "program": "VASP 6.6.1, with our DFT code for the band edges and the permittivity, and pydefect 0.10.1 for the correction", "known_error": "Twenty donors' levels were 0.15 eV from measured ones on average, but the seven deeper than 0.1 eV were 0.4 off and the worst 1.4; formation energies were 0.5 eV off for Schottky and Frenkel pairs, nearly all in halides, and a like calculation of neutral oxygen vacancies was 0.8 eV off."}, "notes": ["F₂ is taken as no richer than at 1000 K and 1 bar, and all else is at 0 K.", "Only the nearest neighbours are listed, so longer bonds may be left out."], "caution": "Some of these results are doubtful; see the notes after them.", "structure": {"cell": {"a": 12.369, "b": 15.302, "c": 4.099}, "sites": [["In", "4g", 0.0251, 0.1865, 0], ["In", "4g", 0.1048, 0.4253, 0], ["In", "4g", 0.1434, 0.0327, 0], ["In", "4g", 0.1607, 0.7099, 0], ["Se", "4g", 0.3432, 0.4241, 0], ["Se", "4g", 0.3484, 0.0957, 0], ["Se", "4g", 0.3609, 0.7704, 0]], "relaxed_in": "r²SCAN+rVV10", "starting_structure": "a calculated one from the Materials Project"}, "values": {"host_band_gap_eV": 0.6, "stable_charges": [1, 0], "transition_levels": [{"charges": "+1/0", "above_valence_band_eV": 0.59, "below_conduction_band_eV": 0.0, "kind": "shallow donor"}], "formation_energy_with_fermi_level_at_valence_band_top_eV": {"+1": 0.22, "0": 0.81, "-1": 1.67}, "formation_energy_with_fermi_level_in_mid_gap_eV": 0.52, "growth_for_these_energies": {"favours_the_defect": "most", "chemical_potentials_from_elements_at_0_K_eV": {"F": -3.78, "Se": -1.31}, "in_equilibrium_with": ["the phases into which the crystal would decompose, in its place", "elemental In", "solid InSe from the Materials Project", "solid InF₂ from Alexandria"]}}, "ground_state": {"method": "r²SCAN+rVV10", "program": "our DFT code", "energy_above_hull_meV_per_atom": 9, "magnetic_order": "none"}, "notes_on_the_results": {"notes": ["Charges from +1 to −1 were calculated, in a supercell of 84 atoms whose images lie 12.3 Å apart. There, at one mean-value k-point, away from Γ, VASP relaxed 15 defect structures with PBEsol, and then, with r²SCAN+rVV10, the best at each charge that the defect held. A relaxation stops, often at its first step in the second functional, once it is predicted to gain under 4 meV more in the first or 8 meV in the second, and that gain is counted. One that runs out of steps may have up to 50 meV left. The size correction (after Kumagai and Oba) uses a static permittivity of 22 to 31 by axis, from our DFT code's perturbation theory with r²SCAN. That functional gives this crystal a direct gap of only 0.44 eV, so the permittivity is a rough one, from a coarse k-mesh that avoids the points of high symmetry. Of three sites it is on the one that is lowest at a charge of +1, by 0.26 and 0.27 eV in PBEsol. Its other charges were started only there, and on another site its levels may differ.", "Aligned by the mean electrostatic potential, HSE06's valence-band top lies 0.11 eV below r²SCAN+rVV10's, and its conduction-band bottom 0.08 eV above r²SCAN+rVV10's, whose gap is 0.40 eV with the supercell's settings. Unless it is said below, a deep level stays put while those edges move, so its depth changes by that edge's shift.", "The level (+1/0) is shallow: no deeper state of its electron was found by a search that began in PBEsol, and a hydrogen-like model with a calculated band mass of 0.18 free-electron masses binds it by under 0.01 eV. No negative state was found to be stable in the gap (though the crossing (+1/−1) lies only 0.13 eV inside the conduction band).", "At a charge of +1, it has 2 In at 2.21 Å, where Se had 3 In at 2.64 to 2.95 Å (of which 1 In is now 3.51 Å away), and lies 0.8 Å off the site.", "At a charge of −1 it or the atoms near it can rearrange, but the best such structure that was found misses being stable by 0.27 eV where it comes nearest: it has 3 In at 2.17 to 2.60 Å, where Se had 3 In at 2.64 to 2.95 Å, and lies 1.0 Å off the site, and one In atom has moved 0.8 Å towards the defect's site.", "These energies put the crystal 9 meV per atom above its competing phases of other formulas, which is within the functional's error, so it is taken as level with them, which narrows the chemical potentials' range or fixes them.", "The remaining notes are on the crystal's structure and ground state.", "In r²SCAN+rVV10, a gap as narrow as this crystal's is often half the real one, or less."]}, "run_times": {"this_property": ["Our DFT code, r²SCAN single point (28 atoms, 12 k-points): 23 s on 4 vCPUs (AMD EPYC).", "Our DFT code, r²SCAN single point (28 atoms, 60 k-points): 19 s on 16 vCPUs (AMD EPYC).", "Our DFT code, r²SCAN single point with band energies, 4 runs (28 atoms, 32 k-points): from 16 s (bands at 7 k-points) to 42 s (bands at 70 k-points) on 16 vCPUs (AMD EPYC), summing to 95 s.", "Our DFT code, r²SCAN single point with band energies (28 atoms, 24 k-points, bands at 4 k-points): 49 s on 4 vCPUs (Intel Xeon Platinum 8488C).", "Our DFT code, HSE06 single point with band energies (28 atoms, 12 k-points, bands at 3 k-points): 3.5 min on 32 vCPUs (Intel Xeon).", "Our DFT code, r²SCAN DFPT permittivity and Born charges with their ground state (28 atoms, 12 k-points): 12 min on 16 vCPUs (AMD EPYC).", "Our DFT code, r²SCAN DFPT Γ-point phonons with their ground state (28 atoms, 12 k-points): 4.1 min on one H100 GPU.", "pydefect, finite-size charge corrections, 13 runs: 2 s each on 4 vCPUs, summing to 26 s.", "Its runs, timed or not, include those on the perfect crystal, and any on an element, but not those behind its hull of competing phases."]}}